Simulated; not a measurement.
{"series": "Dopants on 6.25% of the Ge sites of SiGe (1.5×10²¹ cm⁻³)", "what_changes": "the dopant", "about": "These values are gathered from the members' own records, and the series may have further members that aren't given here. A pair of members is compared in the methods that have both. The methods disagree on it if two put it in opposite orders, each by more than any stated margin, and it's otherwise too close to tell if one is within that margin. Signs are counted likewise. A percentage is null where the mean size is within the margin. Agreement between methods doesn't show that they're right.", "quantities": [{"quantity": "free electrons for each dopant, with holes negative", "methods_and_checks": ["Plane-wave PAW calculations in VASP 6.6.1 (our patched build) of ordered supercells with the undoped lattice, on r²SCAN's structures (with rVV10 in a layered host), with no spin–orbit coupling. Our own script unfolds their bands onto the host's."], "agreement": {"margin": 0.15, "all methods": {"on_each_pair's_order": {"agree": 117, "disagree": 0, "too_close_to_tell": 34}}, "r²SCAN against LAK": {"on_each_pair's_order": {"agree": 106, "disagree": 0, "too_close_to_tell": 30}, "mean_difference": 0.0, "mean_absolute_difference_as_percent_of_the_mean_size": 0.0}, "TASK against LAK": {"on_each_pair's_order": {"agree": 106, "disagree": 0, "too_close_to_tell": 30}, "mean_difference": 0.0, "mean_absolute_difference_as_percent_of_the_mean_size": 0.0}, "HSE06 against LAK": {"on_each_pair's_order": {"agree": 94, "disagree": 0, "too_close_to_tell": 26}, "mean_difference": 0.0, "mean_absolute_difference_as_percent_of_the_mean_size": 0.0}}}, {"quantity": "the gap between the cell's own filled and empty bands, at the undoped lattice, in eV", "methods_and_checks": ["Plane-wave PAW calculations in VASP 6.6.1 (our patched build) of ordered supercells with the undoped lattice, on r²SCAN's structures (with rVV10 in a layered host), with no spin–orbit coupling. Our own script unfolds their bands onto the host's. It's over the k-points that were run, and counts the dopant's own bands. It's negative where they overlap, and isn't given where the carriers are clearly free or a band is partly filled."], "agreement": {"margin": 0.01, "all methods": {"on_each_pair's_order": {"agree": 19, "disagree": 2}}, "r²SCAN against HSE06": {"on_each_pair's_order": {"agree": 19, "disagree": 2}, "mean_difference": -0.253, "mean_absolute_difference_as_percent_of_the_mean_size": 45.2}, "TASK against HSE06": {"on_each_pair's_order": {"agree": 20, "disagree": 1}, "mean_difference": -0.0317, "mean_absolute_difference_as_percent_of_the_mean_size": 9.6}, "LAK against HSE06": {"on_each_pair's_order": {"agree": 19, "disagree": 1, "too_close_to_tell": 1}, "mean_difference": -0.0119, "mean_absolute_difference_as_percent_of_the_mean_size": 8.4}}}, {"quantity": "the change in the gap between the host's band edges, at the undoped lattice, in eV", "methods_and_checks": ["Plane-wave PAW calculations in VASP 6.6.1 (our patched build) of ordered supercells with the undoped lattice, on r²SCAN's structures (with rVV10 in a layered host), with no spin–orbit coupling. Our own script unfolds their bands onto the host's. None of these functionals has the carriers' dynamical screening, which narrows a real doped crystal's gap, and only the hybrid has part of their exchange. The gap's narrowing by carriers missed our check: for Si in β-Ga₂O₃ and Zn in GaAs, HSE06 gave only about 12% of that inferred from measurements, and the meta-GGAs about 5%. For 11 isovalent dopants in tetrahedral hosts and In₂O₃, HSE06's change of gap, with the lattice free, always had the measured sign, and a median error of 0.02 eV, or 18% (15 to 34% in the meta-GGAs). It missed our check on the differences between one host's dopants. The array's shape matters. For 147 dopants in two shapes of cell, scaled to one concentration, r²SCAN's change of gap differed by a median of 0.012 eV (28% of it), and for one in ten by over 0.04 eV, or more than its own size. The edges are the host's own, at Γ and at 0.83 of the way from Γ to X, and each is the mean of any states that the dopant splits, at one k-point of the cell. Its own states, a split-off one or another valley may lie further into the gap."], "agreement": {"margin": 0.01, "all methods": {"on_each_pair's_order": {"agree": 105, "disagree": 4, "too_close_to_tell": 11}}, "LAK against r²SCAN": {"on_each_pair's_order": {"agree": 113, "disagree": 1, "too_close_to_tell": 6}, "mean_difference": -0.0137, "mean_absolute_difference_as_percent_of_the_mean_size": 12.4}, "HSE06 against r²SCAN": {"on_each_pair's_order": {"agree": 95, "disagree": 2, "too_close_to_tell": 8}, "mean_difference": -0.0297, "mean_absolute_difference_as_percent_of_the_mean_size": 30.3}, "TASK against r²SCAN": {"on_each_pair's_order": {"agree": 96, "disagree": 1, "too_close_to_tell": 8}, "mean_difference": -0.0299, "mean_absolute_difference_as_percent_of_the_mean_size": 26.0}}}, {"quantity": "the change in the gap once the lattice is free, in eV", "methods_and_checks": ["Plane-wave PAW calculations in VASP 6.6.1 (our patched build) of ordered supercells with the undoped lattice, on r²SCAN's structures (with rVV10 in a layered host), with no spin–orbit coupling. Our own script unfolds their bands onto the host's. None of these functionals has the carriers' dynamical screening, which narrows a real doped crystal's gap, and only the hybrid has part of their exchange. The gap's narrowing by carriers missed our check: for Si in β-Ga₂O₃ and Zn in GaAs, HSE06 gave only about 12% of that inferred from measurements, and the meta-GGAs about 5%. For 11 isovalent dopants in tetrahedral hosts and In₂O₃, HSE06's change of gap, with the lattice free, always had the measured sign, and a median error of 0.02 eV, or 18% (15 to 34% in the meta-GGAs). It missed our check on the differences between one host's dopants. The array's shape matters. For 147 dopants in two shapes of cell, scaled to one concentration, r²SCAN's change of gap differed by a median of 0.012 eV (28% of it), and for one in ten by over 0.04 eV, or more than its own size. The edges are the host's own, at Γ and at 0.83 of the way from Γ to X, and each is the mean of any states that the dopant splits, at one k-point of the cell. Its own states, a split-off one or another valley may lie further into the gap. To that is added the undoped host's change of gap, in r²SCAN, under the strain that would free the doped cell."], "agreement": {"margin": 0.01, "all methods": {"on_each_pair's_order": {"agree": 99, "disagree": 5, "too_close_to_tell": 16}}, "LAK against r²SCAN": {"on_each_pair's_order": {"agree": 102, "disagree": 0, "too_close_to_tell": 18}, "mean_difference": -0.0134, "mean_absolute_difference_as_percent_of_the_mean_size": 12.9}, "HSE06 against r²SCAN": {"on_each_pair's_order": {"agree": 86, "disagree": 1, "too_close_to_tell": 18}, "mean_difference": -0.0297, "mean_absolute_difference_as_percent_of_the_mean_size": 31.8}, "TASK against r²SCAN": {"on_each_pair's_order": {"agree": 89, "disagree": 2, "too_close_to_tell": 14}, "mean_difference": -0.0297, "mean_absolute_difference_as_percent_of_the_mean_size": 26.8}}}, {"quantity": "the Fermi level's depth into the valence band, in eV", "methods_and_checks": ["Plane-wave PAW calculations in VASP 6.6.1 (our patched build) of ordered supercells with the undoped lattice, on r²SCAN's structures (with rVV10 in a layered host), with no spin–orbit coupling. Our own script unfolds their bands onto the host's. The rise of the absorption edge, or of the Fermi level over the valence edge, missed our check: for 10 donors in oxides and GaN, HSE06's was always above the measured one, by a median of 0.24 eV, or 82%, and the meta-GGAs' by 0.23 to 0.29 eV. It had the right order in 39 of the 41 pairs of one lab's samples that differ by over 0.05 eV. Between two shapes of cell, for 120 donors and acceptors in r²SCAN, the dopant's effect on the Fermi level differed by a median of 0.006 eV (2% of its depth), and for one in ten by over 0.04 eV (9%). Its effect on the mass differed by under 4% of the mass for nine in ten."], "agreement": {"margin": 0.03, "all methods": {"on_each_pair's_order": {"agree": 7, "disagree": 0, "too_close_to_tell": 8}}, "r²SCAN against HSE06": {"on_each_pair's_order": {"agree": 7, "disagree": 0, "too_close_to_tell": 8}, "mean_difference": -0.0015, "mean_absolute_difference_as_percent_of_the_mean_size": 0.8}, "TASK against HSE06": {"on_each_pair's_order": {"agree": 7, "disagree": 0, "too_close_to_tell": 8}, "mean_difference": 0.049, "mean_absolute_difference_as_percent_of_the_mean_size": 10.5}, "LAK against HSE06": {"on_each_pair's_order": {"agree": 7, "disagree": 0, "too_close_to_tell": 8}, "mean_difference": -0.0138, "mean_absolute_difference_as_percent_of_the_mean_size": 3.0}}}, {"quantity": "the holes' optical mass, in free electron masses", "methods_and_checks": ["Plane-wave PAW calculations in VASP 6.6.1 (our patched build) of ordered supercells with the undoped lattice, on r²SCAN's structures (with rVV10 in a layered host), with no spin–orbit coupling. Our own script unfolds their bands onto the host's. The masses missed our check against measured plasma energies: for 10 pairs of host and dopant, HSE06's median error was 32%, and the meta-GGAs' 19 to 34%. In HSE06, Mo in In₂O₃ got no mass, and counts as a miss. P in Ge was within 1%, Sn in In₂O₃ about 10% too light, C in GaAs 45% too heavy, and Nb in SrTiO₃ 65% too light. Two labs' masses for Al in ZnO themselves differ by a factor of 1.8. Between two shapes of cell, for 120 donors and acceptors in r²SCAN, the dopant's effect on the Fermi level differed by a median of 0.006 eV (2% of its depth), and for one in ten by over 0.04 eV (9%). Its effect on the mass differed by under 4% of the mass for nine in ten."], "agreement": {"margin": 0.03, "all methods": {"on_each_pair's_order": {"agree": 5, "disagree": 0, "too_close_to_tell": 10}}, "r²SCAN against HSE06": {"on_each_pair's_order": {"agree": 5, "disagree": 0, "too_close_to_tell": 10}, "mean_difference": 0.003, "mean_absolute_difference_as_percent_of_the_mean_size": 0.9}, "TASK against HSE06": {"on_each_pair's_order": {"agree": 5, "disagree": 0, "too_close_to_tell": 10}, "mean_difference": -0.0223, "mean_absolute_difference_as_percent_of_the_mean_size": 6.4}, "LAK against HSE06": {"on_each_pair's_order": {"agree": 5, "disagree": 0, "too_close_to_tell": 10}, "mean_difference": 0.0205, "mean_absolute_difference_as_percent_of_the_mean_size": 5.8}}}, {"quantity": "the holes' optical mass over that of the undoped host's rigid bands with as many, less one, in %", "methods_and_checks": ["Plane-wave PAW calculations in VASP 6.6.1 (our patched build) of ordered supercells with the undoped lattice, on r²SCAN's structures (with rVV10 in a layered host), with no spin–orbit coupling. Our own script unfolds their bands onto the host's. Between two shapes of cell, for 120 donors and acceptors in r²SCAN, the dopant's effect on the Fermi level differed by a median of 0.006 eV (2% of its depth), and for one in ten by over 0.04 eV (9%). Its effect on the mass differed by under 4% of the mass for nine in ten."], "agreement": {"margin": 8.0, "all methods": {"on_each_pair's_order": {"agree": 0, "disagree": 0, "too_close_to_tell": 15}}, "r²SCAN against HSE06": {"on_each_pair's_order": {"agree": 0, "disagree": 0, "too_close_to_tell": 15}, "mean_difference": 1.33, "mean_absolute_difference_as_percent_of_the_mean_size": null}, "TASK against HSE06": {"on_each_pair's_order": {"agree": 0, "disagree": 0, "too_close_to_tell": 15}, "mean_difference": 1.33, "mean_absolute_difference_as_percent_of_the_mean_size": null}, "LAK against HSE06": {"on_each_pair's_order": {"agree": 0, "disagree": 0, "too_close_to_tell": 15}, "mean_difference": 1.5, "mean_absolute_difference_as_percent_of_the_mean_size": null}}}, {"quantity": "the lattice's mean linear strain over the dopants' density, in Å³", "methods_and_checks": [{"for": ["Be", "B", "C", "N", "O", "Mg", "Al", "S", "V", "Mn", "Zn", "Ga", "Se", "Cd", "In", "Sn", "Tl", "Pb"], "about": "r²SCAN in VASP 6.6.1 (our patched build): the stress of an ordered supercell, relaxed at the undoped lattice, over the host's stiffness. Against measured lattices, for 17 dopants in Si, Ge, diamond, GaAs, GaSb and two oxides, the median error in the strain over the dopants' density was 0.25 Å³, or 9%, with every sign right, which passed our check. In those oxides, Nb's in SrTiO₃ was 1% too large, and Sn's in In₂O₃ 37% too small. It has no layered host."}, {"for": ["P", "Sb", "Bi"], "about": "r²SCAN in VASP 6.6.1 (our patched build): the stress of an ordered supercell, relaxed at the undoped lattice, over the host's stiffness. Against measured lattices, for 17 dopants in Si, Ge, diamond, GaAs, GaSb and two oxides, the median error in the strain over the dopants' density was 0.25 Å³, or 9%, with every sign right, which passed our check. In those oxides, Nb's in SrTiO₃ was 1% too large, and Sn's in In₂O₃ 37% too small. It has no layered host. "}]}, {"quantity": "the scattering potential for holes, in eV Å³", "methods_and_checks": ["Plane-wave PAW calculations in VASP 6.6.1 (our patched build) of ordered supercells with the undoped lattice, on r²SCAN's structures (with rVV10 in a layered host), with no spin–orbit coupling. Our own script unfolds their bands onto the host's. The array folds host states near the valence edge onto each other, and the dopant's self-consistent potential mixes them. The scattering potential is the root-mean-square matrix element between those that first become nearly level, about 0.36 eV from the edge and 0.80 Å⁻¹ apart, times the cell's volume. Where a second band is nearly level at the same wavevector, the mean includes the element with it too, which may be zero by symmetry. In the Born approximation the rate of scattering between them goes as its square. It isn't a mobility, and says nothing of scattering between other states. It's left out where the dopant mixes them strongly with further levels. It hasn't been checked against measurements."], "agreement": {"margin": 10.0, "all methods": {"on_each_pair's_order": {"agree": 33, "disagree": 0, "too_close_to_tell": 3}}, "TASK against r²SCAN": {"on_each_pair's_order": {"agree": 33, "disagree": 0, "too_close_to_tell": 3}, "mean_difference": 15.0, "mean_absolute_difference_as_percent_of_the_mean_size": 12.2}, "LAK against r²SCAN": {"on_each_pair's_order": {"agree": 33, "disagree": 0, "too_close_to_tell": 3}, "mean_difference": 8.22, "mean_absolute_difference_as_percent_of_the_mean_size": 6.9}, "HSE06 against r²SCAN": {"on_each_pair's_order": {"agree": 26, "disagree": 0, "too_close_to_tell": 2}, "mean_difference": 6.88, "mean_absolute_difference_as_percent_of_the_mean_size": 5.8}}}, {"quantity": "the Fermi level's depth into the conduction band, in eV", "methods_and_checks": ["Plane-wave PAW calculations in VASP 6.6.1 (our patched build) of ordered supercells with the undoped lattice, on r²SCAN's structures (with rVV10 in a layered host), with no spin–orbit coupling. Our own script unfolds their bands onto the host's. The rise of the absorption edge, or of the Fermi level over the valence edge, missed our check: for 10 donors in oxides and GaN, HSE06's was always above the measured one, by a median of 0.24 eV, or 82%, and the meta-GGAs' by 0.23 to 0.29 eV. It had the right order in 39 of the 41 pairs of one lab's samples that differ by over 0.05 eV. Between two shapes of cell, for 120 donors and acceptors in r²SCAN, the dopant's effect on the Fermi level differed by a median of 0.006 eV (2% of its depth), and for one in ten by over 0.04 eV (9%). Its effect on the mass differed by under 4% of the mass for nine in ten."], "agreement": {"margin": 0.03, "all methods": {"on_each_pair's_order": {"agree": 0, "disagree": 0, "too_close_to_tell": 3}}, "r²SCAN against HSE06": {"on_each_pair's_order": {"agree": 0, "disagree": 0, "too_close_to_tell": 3}, "mean_difference": -0.017, "mean_absolute_difference_as_percent_of_the_mean_size": 4.6}, "TASK against HSE06": {"on_each_pair's_order": {"agree": 0, "disagree": 0, "too_close_to_tell": 3}, "mean_difference": 0.000667, "mean_absolute_difference_as_percent_of_the_mean_size": 1.1}, "LAK against HSE06": {"on_each_pair's_order": {"agree": 0, "disagree": 0, "too_close_to_tell": 3}, "mean_difference": -0.0303, "mean_absolute_difference_as_percent_of_the_mean_size": 8.1}}}, {"quantity": "the electrons' optical mass, in free electron masses", "methods_and_checks": ["Plane-wave PAW calculations in VASP 6.6.1 (our patched build) of ordered supercells with the undoped lattice, on r²SCAN's structures (with rVV10 in a layered host), with no spin–orbit coupling. Our own script unfolds their bands onto the host's. The masses missed our check against measured plasma energies: for 10 pairs of host and dopant, HSE06's median error was 32%, and the meta-GGAs' 19 to 34%. In HSE06, Mo in In₂O₃ got no mass, and counts as a miss. P in Ge was within 1%, Sn in In₂O₃ about 10% too light, C in GaAs 45% too heavy, and Nb in SrTiO₃ 65% too light. Two labs' masses for Al in ZnO themselves differ by a factor of 1.8. Between two shapes of cell, for 120 donors and acceptors in r²SCAN, the dopant's effect on the Fermi level differed by a median of 0.006 eV (2% of its depth), and for one in ten by over 0.04 eV (9%). Its effect on the mass differed by under 4% of the mass for nine in ten."], "agreement": {"margin": 0.03, "all methods": {"on_each_pair's_order": {"agree": 0, "disagree": 0, "too_close_to_tell": 3}}, "r²SCAN against HSE06": {"on_each_pair's_order": {"agree": 0, "disagree": 0, "too_close_to_tell": 3}, "mean_difference": 0.0183, "mean_absolute_difference_as_percent_of_the_mean_size": 4.9}, "TASK against HSE06": {"on_each_pair's_order": {"agree": 0, "disagree": 0, "too_close_to_tell": 3}, "mean_difference": 0.00533, "mean_absolute_difference_as_percent_of_the_mean_size": 1.4}, "LAK against HSE06": {"on_each_pair's_order": {"agree": 0, "disagree": 0, "too_close_to_tell": 3}, "mean_difference": 0.032, "mean_absolute_difference_as_percent_of_the_mean_size": 8.6}}}, {"quantity": "the electrons' optical mass over that of the undoped host's rigid bands with as many, less one, in %", "methods_and_checks": ["Plane-wave PAW calculations in VASP 6.6.1 (our patched build) of ordered supercells with the undoped lattice, on r²SCAN's structures (with rVV10 in a layered host), with no spin–orbit coupling. Our own script unfolds their bands onto the host's. Between two shapes of cell, for 120 donors and acceptors in r²SCAN, the dopant's effect on the Fermi level differed by a median of 0.006 eV (2% of its depth), and for one in ten by over 0.04 eV (9%). Its effect on the mass differed by under 4% of the mass for nine in ten."], "agreement": {"margin": 8.0, "all methods": {"on_each_pair's_order": {"agree": 0, "disagree": 0, "too_close_to_tell": 3}}, "r²SCAN against HSE06": {"on_each_pair's_order": {"agree": 0, "disagree": 0, "too_close_to_tell": 3}, "mean_difference": 1.33, "mean_absolute_difference_as_percent_of_the_mean_size": null}, "TASK against HSE06": {"on_each_pair's_order": {"agree": 0, "disagree": 0, "too_close_to_tell": 3}, "mean_difference": 0.667, "mean_absolute_difference_as_percent_of_the_mean_size": null}, "LAK against HSE06": {"on_each_pair's_order": {"agree": 0, "disagree": 0, "too_close_to_tell": 3}, "mean_difference": 2.0, "mean_absolute_difference_as_percent_of_the_mean_size": null}}}, {"quantity": "the scattering potential for electrons, in eV Å³", "methods_and_checks": ["Plane-wave PAW calculations in VASP 6.6.1 (our patched build) of ordered supercells with the undoped lattice, on r²SCAN's structures (with rVV10 in a layered host), with no spin–orbit coupling. Our own script unfolds their bands onto the host's. The array folds host states near the conduction edge onto each other, and the dopant's self-consistent potential mixes them. The scattering potential is the root-mean-square matrix element between those that first become nearly level, about 0.07 eV from the edge and 1.13 Å⁻¹ apart, times the cell's volume. Where a second band is nearly level at the same wavevector, the mean includes the element with it too, which may be zero by symmetry. In the Born approximation the rate of scattering between them goes as its square. It isn't a mobility, and says nothing of scattering between other states. It's left out where the dopant mixes them strongly with further levels. It hasn't been checked against measurements."], "agreement": {"margin": 10.0, "all methods": {"on_each_pair's_order": {"agree": 8, "disagree": 0, "too_close_to_tell": 2}}, "r²SCAN against HSE06": {"on_each_pair's_order": {"agree": 8, "disagree": 0, "too_close_to_tell": 2}, "mean_difference": -3.6, "mean_absolute_difference_as_percent_of_the_mean_size": 6.8}, "TASK against HSE06": {"on_each_pair's_order": {"agree": 8, "disagree": 0, "too_close_to_tell": 2}, "mean_difference": 7.2, "mean_absolute_difference_as_percent_of_the_mean_size": 19.0}, "LAK against HSE06": {"on_each_pair's_order": {"agree": 8, "disagree": 0, "too_close_to_tell": 2}, "mean_difference": -0.6, "mean_absolute_difference_as_percent_of_the_mean_size": 3.4}}}]}